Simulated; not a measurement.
{"material": "amorphous Nb₀.₆Hf₀.₄O₁.₄N₀.₆ on GaN", "family": "amorphous insulators on GaN and silicon carbide", "design": {"channel": "GaN", "host": "Nb", "guest": "Hf", "share": 0.4, "nitrogen": 0.3}, "what": "one cell of amorphous Nb₀.₆Hf₀.₄O₁.₄N₀.₆", "formula": "Hf14Nb21N21O49", "method": "Quenched from the melt with the learned potential PET-MAD, which also gave the vibrations, and relaxed with its cell in r²SCAN (our DFT code). The gap with vibrations is from one snapshot, so its difference from the gap at rest is noisy. A gap is at Γ. It passes over one filled level for every 20 anions, and up to as many empty ones that are spread over fewer than ten atoms. The number of empty levels that are passed over is 0 in r²SCAN, 0 in HSE06, and in dielectric-dependent PBE0 0 at rest and 1 in the snapshot. So those four gaps may not all end on the same level. With no empty level passed over in each, and the same filled ones, the gaps would be 2.63, 3.44, 3.53 and 3.30 eV. Our DFT code is version 0.2.0, and VASP is version 6.6.1, in our patched build r10. PET-MAD gives forces in two ways, as the gradient of its energy and by a quicker direct prediction, which needn't agree with it. This cell was quenched with the gradient, and the glasses in the method's own check against measurements with the direct forces. The optical permittivity is from r²SCAN in VASP.", "check_against_measurements": {"summary": "Barriers for holes were compared with 18 photoemission values from three groups, mostly of simple oxides on GaN. A change of insulator within one group's values was 0.63 eV off, against 1.03 eV for predicting no change, but among the metal oxides alone it was hardly better than predicting no change. Barriers for electrons failed the same check (1.6 eV off, no better than no change), and oxynitrides, the interface's own dipole and the other properties are unchecked.", "properties": {"barrier for holes": {"bar": "missed, with an error in a change of 0.63 eV, where 0.5 was allowed and predicting no change gives 1.03", "least_change_taken_as_resolved": "0.65 eV"}}, "failed": {"barrier for electrons": "an error in a change of 1.63 eV, against a bar of 0.50 and 1.60 for predicting no change"}}, "known_limit": "Against 12 measured cases on GaN and SiC, ten of this method's conduction edges were within about 0.8 eV, as often high as low. MgO's was about 3 eV too low, and that of an oxide of Al and Ti 1.5 eV too high. So a change in the barrier for electrons between insulators was no better than predicting none.", "caveats": ["By our own rule, a cell is partly crystallised if its cations' strongest Bragg peak is over half a perfect crystal's. Glassy ones have 0.15 to 0.4 of it, and some lie between.", "The hybrid's gaps of these glasses can miss those of real films by about 2 eV either way. Silica's is 9.9 eV against a measured 8.9 (Afanas'ev and Stesmans, 2000), and MgO's barriers on GaN are 2.3 eV for holes and 0.1 for electrons, against a measured 1.2 and 2.8 (Supardan and colleagues, 2019)."], "quench_ps": 13.8, "partly_crystallised": false, "density_g_cm3": 6.706, "optical_permittivity_zz": 6.095, "gap_ev": {"r2scan": 2.627, "hse06": 3.435, "dielectric_dependent_pbe0": 3.531, "dielectric_dependent_pbe0_with_vibrations": 3.359}, "cations": {"Hf": {"anions_around": 6.357, "median_bond_angstrom": 2.151}, "Nb": {"anions_around": 5.762, "median_bond_angstrom": 2.029}}, "largest_force_left_ev_angstrom": 0.045, "structure_from_learned_potential": {"lattice_angstrom": [[11.1, 0.0, 0.0], [0.0, 11.1, 0.0], [0.0, 0.0, 11.1]], "sites_fractional": [["O", 0.4061, 0.7532, 0.1198], ["Hf", 0.8168, 0.6338, 0.428], ["Nb", 0.6842, 0.2868, 0.9716], ["O", 0.5443, 0.7435, 0.6822], ["Hf", 0.3489, 0.4353, 0.8984], ["Hf", 0.7134, 0.3493, 0.6068], ["N", 0.6726, 0.5105, 0.738], ["O", 0.143, 0.9491, 0.8077], ["O", 0.6409, 0.5204, 0.1102], ["N", 0.1371, 0.6925, 0.5807], ["O", 0.5341, 0.9383, 0.5267], ["O", 0.8385, 0.5268, 0.2757], ["O", 0.1163, 0.72, 0.806], ["Nb", 0.7824, 0.7986, 0.0074], ["N", 0.4241, 0.5566, 0.243], ["Nb", 0.8194, 0.6018, 0.7179], ["Hf", 0.2168, 0.5803, 0.4441], ["Nb", 0.0079, 0.4838, 0.2476], ["Hf", 0.2006, 0.094, 0.382], ["Hf", 0.486, 0.1997, 0.7972], ["O", 0.6397, 0.5804, 0.3585], ["O", 0.3893, 0.3328, 0.7118], ["O", 0.5237, 0.357, 0.3126], ["N", 0.7406, 0.7625, 0.1846], ["N", 0.8767, 0.8282, 0.3863], ["Hf", 0.6879, 0.4109, 0.2526], ["Nb", 0.2497, 0.8758, 0.2162], ["O", 0.5894, 0.0449, 0.7227], ["O", 0.8145, 0.7189, 0.5992], ["Nb", 0.4797, 0.5055, 0.4225], ["N", 0.0384, 0.2376, 0.9568], ["O", 0.7589, 0.3244, 0.3999], ["O", 0.1584, 0.4385, 0.8496], ["O", 0.0101, 0.6297, 0.3924], ["O", 0.6098, 0.9766, 0.1849], ["Nb", 0.9863, 0.4017, 0.9312], ["O", 0.3605, 0.0656, 0.77], ["Nb", 0.1757, 0.8395, 0.6697], ["Nb", 0.4985, 0.5848, 0.6794], ["O", 0.5342, 0.7902, 0.3366], ["O", 0.1285, 0.1951, 0.6989], ["O", 0.2919, 0.1644, 0.5121], ["N", 0.7866, 0.659, 0.8811], ["Nb", 0.9496, 0.1072, 0.0567], ["Nb", 0.0355, 0.8156, 0.4204], ["N", 0.9562, 0.7895, 0.9755], ["N", 0.4876, 0.5816, 0.8621], ["O", 0.9392, 0.1582, 0.2127], ["O", 0.4458, 0.1881, 0.138], ["Nb", 0.4262, 0.734, 0.9384], ["O", 0.3099, 0.4209, 0.0796], ["O", 0.0334, 0.1361, 0.4492], ["N", 0.8555, 0.9538, 0.1093], ["O", 0.7081, 0.2773, 0.1417], ["O", 0.3201, 0.4137, 0.4453], ["Nb", 0.7656, 0.9229, 0.2455], ["O", 0.4853, 0.9014, 0.9191], ["Hf", 0.4903, 0.0306, 0.0694], ["Nb", 0.1401, 0.5643, 0.7205], ["O", 0.6067, 0.2046, 0.5449], ["O", 0.3338, 0.7922, 0.8044], ["O", 0.7951, 0.0134, 0.6349], ["Nb", 0.6562, 0.5456, 0.9255], ["N", 0.7294, 0.9137, 0.8927], ["N", 0.2622, 0.7394, 0.3349], ["N", 0.0633, 0.9255, 0.5647], ["N", 0.5371, 0.3633, 0.9258], ["O", 0.3135, 0.5485, 0.7244], ["O", 0.1369, 0.4553, 0.5792], ["O", 0.9913, 0.3424, 0.3281], ["Hf", 0.2566, 0.3108, 0.5971], ["Nb", 0.8811, 0.2053, 0.3837], ["Nb", 0.4051, 0.8262, 0.4308], ["O", 0.2288, 0.2186, 0.268], ["O", 0.822, 0.497, 0.5518], ["N", 0.7665, 0.0631, 0.3857], ["O", 0.9686, 0.5162, 0.7649], ["O", 0.1677, 0.758, 0.1015], ["N", 0.5577, 0.4515, 0.5605], ["N", 0.1779, 0.5176, 0.269], ["O", 0.3248, 0.8798, 0.5927], ["O", 0.6004, 0.714, 0.0052], ["N", 0.0069, 0.4761, 0.0769], ["Nb", 0.7513, 0.0554, 0.816], ["Hf", 0.3673, 0.3176, 0.2178], ["Hf", 0.4585, 0.9157, 0.725], ["Nb", 0.1041, 0.832, 0.9542], ["N", 0.8014, 0.4068, 0.9316], ["O", 0.3163, 0.2407, 0.9071], ["O", 0.3168, 0.971, 0.0904], ["O", 0.8043, 0.1442, 0.9679], ["N", 0.3997, 0.6388, 0.5053], ["O", 0.8691, 0.2293, 0.5691], ["Hf", 0.9781, 0.0913, 0.6313], ["Hf", 0.1778, 0.1325, 0.8655], ["N", 0.3394, 0.9635, 0.342], ["O", 0.296, 0.6131, 0.9744], ["Hf", 0.5707, 0.6785, 0.1925], ["O", 0.6846, 0.2474, 0.7668], ["Nb", 0.2871, 0.5951, 0.1571], ["Nb", 0.6626, 0.0507, 0.5285], ["O", 0.0902, 0.0088, 0.0151], ["O", 0.5818, 0.1237, 0.9386], ["O", 0.9295, 0.0682, 0.8008], ["O", 0.1023, 0.9343, 0.2986]]}, "structure_after_r2scan": {"lattice_angstrom": [[11.053, -0.083, 0.101], [-0.083, 11.134, 0.078], [0.101, 0.078, 11.125]], "sites_fractional": [["O", 0.408, 0.7558, 0.1203], ["Hf", 0.8166, 0.6334, 0.4257], ["Nb", 0.6816, 0.288, 0.9723], ["O", 0.5415, 0.7425, 0.682], ["Hf", 0.3473, 0.4349, 0.9035], ["Hf", 0.7149, 0.3497, 0.6038], ["N", 0.6721, 0.5106, 0.7389], ["O", 0.1443, 0.9485, 0.8068], ["O", 0.6436, 0.5208, 0.11], ["N", 0.1387, 0.6907, 0.5837], ["O", 0.5347, 0.9367, 0.5289], ["O", 0.8421, 0.5273, 0.2753], ["O", 0.112, 0.7195, 0.8081], ["Nb", 0.7837, 0.7995, 0.005], ["N", 0.4252, 0.5546, 0.2414], ["Nb", 0.8194, 0.6007, 0.716], ["Hf", 0.2149, 0.5776, 0.4471], ["Nb", 0.0085, 0.4835, 0.241], ["Hf", 0.2017, 0.0917, 0.3826], ["Hf", 0.4849, 0.2016, 0.7953], ["O", 0.6411, 0.5802, 0.3549], ["O", 0.3922, 0.3335, 0.7074], ["O", 0.5248, 0.3577, 0.314], ["N", 0.7417, 0.764, 0.1839], ["N", 0.8713, 0.8297, 0.3836], ["Hf", 0.6895, 0.4103, 0.2522], ["Nb", 0.2542, 0.873, 0.2196], ["O", 0.5893, 0.0458, 0.7228], ["O", 0.8167, 0.7176, 0.5959], ["Nb", 0.4794, 0.506, 0.4241], ["N", 0.036, 0.2379, 0.9539], ["O", 0.7594, 0.3233, 0.3995], ["O", 0.1583, 0.4396, 0.8529], ["O", 0.0089, 0.636, 0.3966], ["O", 0.607, 0.9755, 0.182], ["Nb", 0.9862, 0.401, 0.9291], ["O", 0.3598, 0.0656, 0.7706], ["Nb", 0.1703, 0.8383, 0.6701], ["Nb", 0.4963, 0.5847, 0.6801], ["O", 0.5353, 0.7895, 0.338], ["O", 0.1285, 0.1947, 0.6983], ["O", 0.29, 0.1635, 0.5114], ["N", 0.7909, 0.6598, 0.8788], ["Nb", 0.9461, 0.1077, 0.0548], ["Nb", 0.0281, 0.8178, 0.4218], ["N", 0.9591, 0.7889, 0.9817], ["N", 0.4887, 0.5798, 0.8662], ["O", 0.9347, 0.1533, 0.2112], ["O", 0.4485, 0.188, 0.1379], ["Nb", 0.4276, 0.733, 0.9393], ["O", 0.311, 0.4194, 0.0825], ["O", 0.0321, 0.1335, 0.4462], ["N", 0.8517, 0.9544, 0.1014], ["O", 0.7093, 0.2791, 0.1417], ["O", 0.3201, 0.412, 0.4446], ["Nb", 0.7632, 0.9244, 0.2416], ["O", 0.4884, 0.9002, 0.9182], ["Hf", 0.4885, 0.0309, 0.0683], ["Nb", 0.1401, 0.5659, 0.724], ["O", 0.6055, 0.2054, 0.5477], ["O", 0.3317, 0.7917, 0.8109], ["O", 0.7957, 0.0148, 0.6349], ["Nb", 0.6589, 0.5468, 0.9264], ["N", 0.7308, 0.9152, 0.8919], ["N", 0.2697, 0.7353, 0.3318], ["N", 0.0597, 0.9241, 0.5667], ["N", 0.535, 0.3623, 0.9286], ["O", 0.3154, 0.5512, 0.7293], ["O", 0.1417, 0.4548, 0.5849], ["O", 0.9891, 0.338, 0.3175], ["Hf", 0.2575, 0.3088, 0.5976], ["Nb", 0.8811, 0.2049, 0.382], ["Nb", 0.4061, 0.8268, 0.4324], ["O", 0.2315, 0.2166, 0.2684], ["O", 0.8248, 0.4966, 0.5493], ["N", 0.7632, 0.0643, 0.3838], ["O", 0.9691, 0.5122, 0.7633], ["O", 0.1666, 0.761, 0.1068], ["N", 0.5611, 0.4567, 0.5598], ["N", 0.1756, 0.5193, 0.274], ["O", 0.3238, 0.8776, 0.5954], ["O", 0.6034, 0.7136, 0.0044], ["N", 0.0124, 0.4783, 0.0732], ["Nb", 0.7503, 0.0585, 0.8154], ["Hf", 0.3715, 0.3174, 0.2177], ["Hf", 0.4561, 0.9179, 0.7267], ["Nb", 0.1081, 0.8326, 0.9565], ["N", 0.8024, 0.4098, 0.9326], ["O", 0.314, 0.2403, 0.9051], ["O", 0.3152, 0.9698, 0.0875], ["O", 0.7999, 0.1453, 0.9664], ["N", 0.3984, 0.6356, 0.5065], ["O", 0.8698, 0.2295, 0.5666], ["Hf", 0.9779, 0.0909, 0.6298], ["Hf", 0.1749, 0.1304, 0.8648], ["N", 0.3422, 0.9629, 0.3434], ["O", 0.2939, 0.6143, 0.9794], ["Hf", 0.5715, 0.6786, 0.1923], ["O", 0.6849, 0.2503, 0.7664], ["Nb", 0.2872, 0.5976, 0.1618], ["Nb", 0.6626, 0.0523, 0.5303], ["O", 0.0866, 0.0106, 0.0113], ["O", 0.5789, 0.1248, 0.9359], ["O", 0.9297, 0.0704, 0.8002], ["O", 0.1045, 0.9315, 0.3007]]}, "run_times": ["r²SCAN and HSE06 on the channel's crystal in our DFT code (4 atoms): 11 s on 16 vCPUs (Intel Xeon).", "melt and quench of the insulator on the channel with PET-MAD, 10 runs (281 atoms): 841 to 1,928 s each on 16 vCPUs (AMD EPYC, Intel Xeon).", "r²SCAN relaxation of the stack in our DFT code, 10 runs (371 atoms): 485 to 1,238 s each on 16 vCPUs (AMD EPYC, Intel Xeon).", "melt, quench and vibrations of the glass with PET-MAD, on its energy's gradient, 6 runs (105 atoms): 4,438 to 4,588 s each on 4 vCPUs (AMD EPYC).", "r²SCAN relaxation of the glass in our DFT code, 6 runs (105 atoms): 163 to 888 s each on 16 vCPUs (AMD EPYC, Intel Xeon).", "levels of the glass in our DFT code, once with HSE06 and twice with dielectric-dependent PBE0, 6 runs (105 atoms): 333 to 577 s each on 16 vCPUs (AMD EPYC, Intel Xeon)."]}